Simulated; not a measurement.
{"formula": "CoCr2O4", "space_group": "Fd-3m", "property": "an insulator's onset of absorption, refractive index and limiting solar efficiency", "method": {"name": "an absorption spectrum, starting from the crystal as relaxed in r²SCAN+U (U = 2.3 eV on Co and 1 eV on Cr)", "program": "Our DFT code; VASP 6.6.1", "settings": {"gap": "G0W0", "wavelength": 589, "thickness": 500}, "run_in": "r²SCAN+U", "by_quantity": ["optical gap: r²SCAN+U with independent particles and G₀W₀'s gap, where absorption reaches 1 per μm", "band gap: G₀W₀ from r²SCAN; by VASP", "birefringence: r²SCAN+U with independent particles and G₀W₀'s gap, at 589 nm; in size", "birefringence: r²SCAN+U with independent particles and G₀W₀'s gap, at long wavelengths; in size", "electronic permittivity: r²SCAN+U with independent particles and G₀W₀'s gap", "refractive index: r²SCAN+U with independent particles and G₀W₀'s gap, at 589 nm", "refractive index: r²SCAN+U with independent particles and G₀W₀'s gap, at long wavelengths"], "in_general": "Direct transitions are summed as independent particles, usually on r²SCAN's bands, and all are moved by one shift, to the chosen method's least direct gap. Excitons, local fields, phonons and spin–orbit coupling are left out. Abbe numbers are typically a quarter too high, and absorption near the edge is often only half the measured. Our DFT code gives the shifted dielectric function and the gap's transitions, from few k-points, since it interpolates by k·p theory. Our own scripts work out the absorption, indices, Kane energy and a film's limiting efficiency under NREL's ASTM G173 spectrum.", "caveats": ["A shift to G₀W₀'s gap, with no excitons to draw the absorption back down, tends to make the index and its dispersion too low, most where the gap is wide."]}, "notes": ["In a magnet one shift for all transitions is crude, and those within an ion's own shell, which colour many such crystals, are missing.", "A shift to G₀W₀'s gap, with no excitons to draw the absorption back down, tends to make the index and its dispersion too low, most where the gap is wide. Our tests of the index and the Abbe number were with HSE06's gap."], "values": {"photon_energy_at_which_absorption_reaches_1_per_μm_in_eV": 2.75, "height_of_the_onset_of_absorption_above_the_band_gap_in_eV": 0.06, "Kane_energy_of_the_transition_across_the_least_direct_gap_in_eV": 0.82, "spread_of_the_onset_of_absorption_between_polarisations_in_eV": 0, "absorption_coefficient_at_589_nm_in_per_μm": 0, "limiting_solar_efficiency_of_a_film_500_nm_thick_in_%": 7.8, "refractive_index_at_589_nm": 2.41, "refractive_index_at_589_nm_if_that_lies_below_the_direct_gap": 2.41, "long-wave_refractive_index_by_independent_particles": 2.27, "electronic_permittivity_by_independent_particles": 5.14, "birefringence_at_589_nm": 0, "birefringence_at_589_nm_if_that_lies_below_the_direct_gap": 0, "long-wave_birefringence_by_independent_particles": 0, "Abbe_number": null, "band_gap_by_G₀W₀_to_which_the_spectrum_is_moved_in_eV": "2.69 (by VASP)"}, "structure": {"origin_choice": 2, "cell": {"a": 8.351}, "sites": [["Co", "8a", 0.125, 0.125, 0.125], ["Cr", "16d", 0.5, 0.5, 0.5], ["O", "32e", 0.2619, 0.2619, 0.2619]], "relaxed_in": "r²SCAN+U (U = 2.3 eV on Co and 1 eV on Cr)", "starting_structure": "a measured one from the Crystallography Open Database"}, "notes_on_the_results": {"notes": ["Optical spectrum by independent particles, in our DFT code with r²SCAN+U, without excitons, local fields, phonons or spin–orbit coupling. Every transition is moved up by 0.06 eV, which makes the least direct gap the same as in VASP's G₀W₀ from r²SCAN, 2.73 eV. The band gap in VASP's G₀W₀ from r²SCAN is 2.69 eV, and without phonons nothing is absorbed between the two.", "The transition across r²SCAN+U's least direct gap, at a point near k = (0.95, 0, 0), is weak: its Kane energy 2|p|²/m is 0.82 eV, as a mean over polarisations. That is summed over the 3 transitions within about 0.03 eV of the lowest. The first one at that point whose mean Kane energy is 1 eV or more lies 2.21 eV higher.", "Averaged over polarisations, absorption reaches 1 per μm (10⁴ cm⁻¹) at 2.75 eV, which is 0.06 eV above the band gap of 2.69 eV, and 10 per μm at 2.94 eV. At 589 nm (2.10 eV) there is none.", "Up to 10 eV, the mean ε₂ has peaks of 2.7 at 3.6 eV and 8.0 at 6.9 eV.", "With the ions held, the mean permittivity is 5.14 in the static limit, for a long-wave index of 2.27. At 589 nm the refractive index is 2.41. The index rises by 0.1711 from 656 to 486 nm, for an Abbe number of 8.3, which doesn't count, since the crystal absorbs at or near those wavelengths.", "Sunlight (AM1.5G) offers 4.1 mA/cm² above the band gap of 2.69 eV, of which a film 500 nm thick on a mirror, with no reflection at its front, absorbs 3.6. With only the radiative loss of a perfect absorber with that gap, the film's efficiency would be 7.8%."]}, "run_times": {"this_calculation": ["Our DFT code, r²SCAN+U single point with band energies (14 atoms, 7×7×7 k-mesh, bands at 2 k-points, spin-polarised): 28 s on 4 vCPUs (Intel Xeon).", "Our DFT code, r²SCAN+U single point with independent-particle optics, 2 runs (14 atoms, 7×7×7 k-mesh, spin-polarised): 28 s (1 k-point for the optics, 51 empty bands) and 6.9 min (66 empty bands) on 4 vCPUs."]}}